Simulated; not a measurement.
{"formula": "LiSb(BO3)2", "space_group": "P2_1/c", "property": "effective masses", "method": {"name": "r²SCAN without spin–orbit coupling or phonons, as the bare bands' conductivity masses, averaged over each edge's carriers at 300 K", "program": "The DFT code and BoltzTraP2 26.3.1", "known_error": "We have no test on bands as narrow as its holes', whose masses depend strongly on the functional, and whose real carriers often hop as small polarons, while in our tests the electrons' masses of 12 semiconductors were 8% off HSE06's."}, "notes": ["A carrier's mass is the harmonic mean over directions.", "The distance to the next band is the least at one k-point, among the states within 0.1 eV of the edge.", "Coordinates of k are in the reciprocal axes of the conventional cell.", "The remaining notes are on the crystal's structure and ground state.", "The gap in r²SCAN is typically 20 to 30% too narrow, by our tests."], "structure": {"cell": {"a": 4.485, "b": 5.71, "c": 8.7, "beta": 117.87}, "sites": [["Li", "2a", 0, 0, 0], ["Sb", "2d", 0.5, 0, 0.5], ["B", "4e", 0.229, 0.1381, 0.7396], ["O", "4e", 0.0741, 0.6785, 0.9058], ["O", "4e", 0.264, 0.2027, 0.9004], ["O", "4e", 0.5014, 0.5491, 0.7742]], "relaxed_in": "r²SCAN", "starting_structure": "a calculated one from the Open Quantum Materials Database"}, "values": {"electron_mass_mₑ": 1.3, "electron_masses_by_direction_mₑ": {"at 6° from the normal to the bc plane": 0.9, "along b": 1.2, "at 6° from c": 2.7}, "electron_density_of_states_mass_mₑ": 1.4, "effective_density_of_conduction_states_at_300_K_per_cm3": 4.2e+19, "conduction_bottom_at": "zone-boundary point k = (0.5, 0, 0)", "distance_to_the_next_conduction_band_eV": 0.68, "hole_mass_mₑ": 5.8, "hole_masses_by_direction_mₑ": {"at 6° from the normal to the ab plane": 2.8, "along b": 12, "at 6° from a": 12}, "hole_density_of_states_mass_mₑ": 10, "effective_density_of_valence_states_at_300_K_per_cm3": 8.2e+20, "valence_top_at": "near k = (0, 0.43, 0)", "distance_to_the_next_valence_band_eV": 0.0}, "ground_state": {"method": "r²SCAN", "program": "dft", "energy_above_hull_meV_per_atom": 39, "magnetic_order": "none"}, "run_times": {"this_property": ["r²SCAN single point with band energies, 5 runs (20 atoms, 48 k-points): from 7 s (bands at 87 k-points) to 16 s (bands at 290 k-points) on 16 vCPUs (Intel Xeon), summing to 57 s.", "r²SCAN single point with band energies (20 atoms, 48 k-points, bands at 1 k-point): 12 s on 4 vCPUs (Intel Xeon).", "BoltzTraP2, band interpolation and Boltzmann transport (20 atoms, 6 bands, 574 irreducible k-points): 6 s on 4 vCPUs (AMD EPYC).", "Together these used 16 vCPU-minutes."]}}